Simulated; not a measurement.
{"formula": "LaAgZnAs2", "space_group": "P3m1", "property": "lattice thermal conductivity", "of": {"temperature_K": 300}, "method": {"name": "the phonons' Boltzmann equation by relaxation times, with three-phonon and isotope scattering, and wave-like tunnelling between branches, on forces from r²SCAN", "program": "The DFT code and phono3py 4.13, with our own scripts for the force constants", "known_error": "In our tests near 300 K, some in PBEsol, crystals that were too anharmonic for this method or had imaginary modes came out at 0.3 to 4 times the measured value."}, "notes": ["The crystal is taken as perfectly ordered, and any mixing of its elements on one kind of site, as in a solid solution, would usually lower the conductivity, and greatly if their masses differ widely.", "An element's sites are numbered in the order in which the structure lists them."], "caution": "Some of these results are doubtful; see the notes after them.", "values": {"conductivity_W_per_m_K": null}, "structure": {"cell": {"a": 4.334, "c": 7.013}, "sites": [["La", "1a", 0, 0, 0], ["Ag", "1b", "1/3", "2/3", 0.3516], ["Zn", "1c", "2/3", "1/3", 0.6082], ["As", "1b", "1/3", "2/3", 0.7359], ["As", "1c", "2/3", "1/3", 0.2401]], "relaxed_in": "r²SCAN", "starting_structure": "a calculated one from the Materials Project"}, "ground_state": {"method": "r²SCAN", "program": "dft", "energy_above_hull_meV_per_atom": 23, "magnetic_order": "none"}, "notes_on_the_results": {"notes": ["The conductivity isn't settled, since the fitted force constants give imaginary phonons, among them one of 8i cm⁻¹ at A (in the Brillouin zone of P3m1), moving the atoms mostly perpendicular to c, with 34% of its kinetic energy on As (18% on As2 and 15% on As1), 33% on Ag and 25% on La, which may be the fit's error or a real instability.", "With the imaginary modes simply left out, phono3py gives 1.6 W/(m K) at 300 K, as a mean over directions, with principal values from 0.89 to 1.9. That is by relaxation times and tunnelling, and without four-phonon scattering. It may be far off, and counts as no value. In our test in DFT, five real crystals with modes of up to 110i cm⁻¹ came out at 0.3 to 1.9 times their measured conductivities.", "Its harmonic spectrum, by frozen waves, leaves it unsettled whether any mode is imaginary. The lowest came out at 4i cm⁻¹ at A.", "The remaining notes are on the crystal's structure and ground state.", "At its size, the gap in r²SCAN is typically 20 to 40% too narrow, by our tests, and can be under half the real one."]}, "run_times": {"this_property": ["Drawing of randomly displaced supercells: 1 s on 4 vCPUs (AMD EPYC).", "r²SCAN single point, 156 runs: from 11 s (20 atoms, 2×2×2 k-mesh) to 40 s (30 atoms, 12 k-points) on 4 vCPUs (AMD EPYC), summing to 57 min.", "r²SCAN single point, 14 runs (30 atoms): from 10 s (16 k-points) to 22 s (3×3×3 k-mesh) on 16 vCPUs, summing to 3.4 min.", "r²SCAN DFPT permittivity and Born charges with their ground state (5 atoms, 450 k-points, 1,125-point k-mesh for the density and further k-points of its own for the field's response): 47 s on 16 vCPUs (AMD EPYC).", "phono3py, harmonic phonons, after a fit of force constants to given forces (5 atoms, 2,601 q-points): 16 s on 16 vCPUs (AMD EPYC).", "phono3py, phonon Boltzmann transport by relaxation times with three-phonon scattering, after a fit of force constants to given forces (5 atoms, 2,601 q-points): 2.1 min on 16 vCPUs (AMD EPYC).", "Together these used 5.6 vCPU-hours."]}}